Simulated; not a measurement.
{"formula": "RuRhSn4", "space_group": "I4/mcm", "property": "Bader charges", "method": {"name": "r²SCAN, with Bader's analysis of the density", "program": "our DFT code", "known_error": "In our tests on over 100 crystals, our DFT code's and VASP's mean charges of an element differed by 0.01 e in the median, and by about 0.3 e at most, in perchlorates, where our DFT code's match a calculation with all the electrons."}, "notes": ["A Bader charge is not an oxidation state: in a salt it's usually smaller, and in an alloy it also counts how the atoms share the space.", "Our own script averages the atoms' charges, and gives any maximum of the density on a bond between two like atoms of a non-metal or metalloid to those atoms.", "Electrons between the atoms, as in an electride, count as an atom's unless the density has a maximum there.", "The values leave out spin–orbit coupling."], "values": {"mean_charges_e": {"Ru": -0.71, "Rh": -0.71, "Sn": 0.36}, "mean_basin_volumes_Å3": {"Ru": 18.2, "Rh": 19.3, "Sn": 20.4}}, "structure": {"cell": {"a": 6.396, "c": 11.631}, "sites": [["Ru", "4a", 0, 0, 0.25], ["Rh", "4c", 0, 0, 0], ["Sn", "16l", 0.1624, 0.6624, 0.1301]], "relaxed_in": "r²SCAN", "starting_structure": "a calculated one from the Open Quantum Materials Database"}, "ground_state": {"method": "r²SCAN", "program": "our DFT code", "energy_above_hull_meV_per_atom": 80, "magnetic_order": "none"}, "run_times": {"this_property": ["Our DFT code, r²SCAN single point with Bader charges (12 atoms, 432 k-points): 79 s on 4 vCPUs (Intel Xeon)."]}}